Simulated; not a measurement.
{"formula": "CuHg2AlSe4", "space_group": "I-4", "property": "refractive index and optical absorption", "method": {"name": "r²SCAN+rVV10 by independent particles, moved to HSE06's gap, without excitons, local fields, phonons or spin–orbit coupling", "program": "dft"}, "notes": ["The remaining notes are on the crystal's structure and ground state.", "The ground state's two gaps alone don't show whether spin–orbit coupling has inverted the bands.", "r²SCAN+rVV10 puts Cu's and Ag's filled d levels too high, so such a compound's gap is typically 0.6 to 1.1 eV too narrow, and can close."], "caution": "Some of these results are doubtful; see the notes after them.", "values": {"refractive_index_at_589_nm": null, "onset_of_direct_absorption_at_1_per_μm_eV": null}, "structure": {"cell": {"a": 5.885, "c": 11.475}, "sites": [["Cu", "2a", 0, 0, 0], ["Hg", "2b", 0, 0, 0.5], ["Hg", "2c", 0, 0.5, 0.25], ["Al", "2d", 0, 0.5, 0.75], ["Se", "8g", 0.21, 0.2506, 0.8758]], "relaxed_in": "r²SCAN+rVV10", "starting_structure": "a calculated one from the Alexandria database"}, "ground_state": {"method": "r²SCAN+rVV10", "program": "dft", "energy_above_hull_meV_per_atom": 7, "magnetic_order": "none"}, "notes_on_the_results": {"notes": ["The unshifted direct gap is under 0.15 eV. The dipoles grow as one over that gap, and a shift doesn't shrink them, so the absorption near the edge can be far too high. So none of the figures in these notes is given as a value.", "Optical spectrum by independent particles, in the DFT code with r²SCAN+rVV10, without excitons, local fields, phonons or spin–orbit coupling. Every transition is moved up by 0.73 eV, which makes the least direct gap 0.88 eV, as in HSE06. That is also its band gap.", "The transition across r²SCAN+rVV10's least direct gap, at Γ, is allowed: its Kane energy 2|p|²/m is 4.1 eV, as a mean over polarisations (6.1 across c and 0.00 along c). That is summed over the 2 transitions within about 0.03 eV of the lowest. Another strong one lies only 0.06 eV higher, and isn't counted.", "Averaged over polarisations, absorption reaches 1 per μm (10⁴ cm⁻¹) at 0.89 eV, which is 0.02 eV above the band gap of 0.88 eV, and 10 per μm at 2.28 eV. At 589 nm (2.10 eV) it is 8.7 per μm.", "The polarisations' onsets lie close together: their spread, from where one reaches 1 per μm to where all do, is 0.06 eV.", "Up to 8 eV, the mean ε₂ has peaks of 8.4 at 2.8 eV, 7.9 at 5.6 eV and 7.8 at 6.7 eV.", "With the ions held, the mean permittivity is 8.99 in the static limit, for a long-wave index of 3.00 and a birefringence of 0.118. At 589 nm the mean refractive index is 3.15 (3.19 across c and 3.06 along c), with a birefringence of 0.132. That photon's energy lies above the direct gap, so the index there is the real part of a complex one, and can change fast with the wavelength. The mean index rises by 0.4784 from 656 to 486 nm, for an Abbe number of 4.5, which doesn't count, since the crystal absorbs at or near those wavelengths.", "Sunlight (AM1.5G) offers 52.1 mA/cm² above the band gap of 0.88 eV, of which a film 500 nm thick on a mirror, with no reflection at its front, absorbs 51.6. With only the radiative loss of a perfect absorber with that gap, the film's efficiency would be 28.0%.", "The shift exceeds the gap that it corrects, so the strength of the absorption near the edge is uncertain."], "on_the_method": {"known_error": "Our tests don't cover a spectrum that fails its checks."}}, "run_times": {"this_property": ["HSE06 single point with band energies, 2 runs (8 atoms, 75 k-points): 90 s (bands at 3 k-points) and 1.9 min (bands at 1 k-point) on 16 vCPUs.", "HSE06 single point (8 atoms, 75 k-points): 47 s on 16 vCPUs (AMD EPYC).", "r²SCAN+rVV10 single point with independent-particle optics, 2 runs (8 atoms, 200 k-points): 59 s (1 k-point for the optics, 11 empty bands) and 11 min (37 empty bands) on 4 vCPUs (Intel Xeon).", "Together these used 1.9 vCPU-hours."]}}